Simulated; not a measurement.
{"formula": "In2AsP", "space_group": "R3m", "property": "Bader charges", "method": {"name": "r²SCAN+rVV10, with Bader's analysis of the density", "program": "our DFT code", "known_error": "In our tests on over 100 crystals, our DFT code's and VASP's mean charges of an element differed by 0.01 e in the median, and by about 0.3 e at most, in perchlorates, where our DFT code's match a calculation with all the electrons."}, "notes": ["Sites are numbered by element in the order of the structure's list, and are given only where an element's atoms differ by 0.05 e or more.", "A Bader charge is not an oxidation state: in a salt it's usually smaller, and in an alloy it also counts how the atoms share the space.", "Our own script averages the atoms' charges, and gives any maximum of the density on a bond between two like atoms of a non-metal or metalloid to those atoms."], "caution": "The crystal's structure or ground state is in some doubt; see the notes after the results.", "values": {"mean_charges_e": {"In": 0.9, "As": -0.85, "P": -0.95}, "charges_of_unlike_sites_e": {"In1": 0.86, "In2": 0.94}, "mean_basin_volumes_Å3": {"In": 22.4, "As": 32.0, "P": 30.3}}, "structure": {"cell": {"a": 4.23, "c": 20.728}, "sites": [["In", "3a", 0, 0, 0], ["In", "3a", 0, 0, 0.4955], ["As", "3a", 0, 0, 0.6224], ["P", "3a", 0, 0, 0.1231]], "relaxed_in": "r²SCAN+rVV10", "starting_structure": "a calculated one from the Alexandria database"}, "ground_state": {"method": "r²SCAN+rVV10", "program": "our DFT code", "energy_above_hull_meV_per_atom": 6, "magnetic_order": "none"}, "notes_on_the_results": {"notes": ["The remaining notes are on the crystal's structure and ground state.", "At its size, the gap in r²SCAN+rVV10 is typically 20 to 40% too narrow, by our tests, and can be under half the real one."]}, "run_times": {"this_property": ["Our DFT code, r²SCAN+rVV10 single point with Bader charges (4 atoms, 392 k-points): 12 s on 4 vCPUs (AMD EPYC)."]}}